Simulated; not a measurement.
{"formula": "InI2", "space_group": "Pnna", "property": "dielectric response", "method": {"name": "r²SCAN perturbation theory for the field, and r²SCAN+rVV10 finite displacements for the vibrations, at 0 K", "program": "dft", "known_error": "In our tests against measurements, in r²SCAN, electronic permittivities of main-group and closed-shell compounds were typically 4% too high (65 crystals), and static ones under 20 were 4% off (85, mostly measured at room temperature)."}, "notes": ["The indices and the reflectance, at normal incidence, hold well below the gap and above the vibrations, and the polarisability is by Clausius and Mossotti's relation. A single permittivity is a mean over directions, and the single index and the reflectance follow from the mean electronic permittivity. The principal indices are listed lowest first, and the birefringence is their spread.", "Tensors have x along a and y in the plane of a and b, and a Born tensor is that of the atom at its site's listed position, with a row for each direction of the field. An element's sites are numbered in the structure's order.", "The listed frequencies are harmonic, at Γ and transverse, with each degenerate set given once. Stability away from Γ wasn't calculated.", "The values leave out spin–orbit coupling.", "The remaining notes are on the crystal's structure and ground state.", "The gap of a halide in r²SCAN+rVV10 is typically 25 to 35% too narrow, by our tests."], "caution": "Some of these results are doubtful; see the notes after them.", "structure": {"cell": {"a": 8.396, "b": 10.852, "c": 11.119}, "sites": [["In", "4c", 0.25, 0, 0.1769], ["In", "4d", 0.6558, 0.25, 0.25], ["I", "8e", 0.01, 0.5484, 0.8184], ["I", "8e", 0.1549, 0.6969, 0.4585]], "relaxed_in": "r²SCAN+rVV10", "starting_structure": "a measured one from the Crystallography Open Database"}, "values": {"static_permittivity": 14.2, "electronic_permittivity": 4.98, "ionic_permittivity": 9.17, "refractive_index": 2.23, "principal_refractive_indices": [2.19, 2.222, 2.282], "birefringence": 0.093, "reflectance_below_the_gap": 0.145, "electronic_polarisability_Å3_per_formula_unit": 17.2, "static_permittivity_tensor": [[15.5, 0, 0], [0, 14.3, 0], [0, 0, 12.6]], "electronic_permittivity_tensor": [[5.21, 0, 0], [0, 4.94, 0], [0, 0, 4.79]], "born_charges_e": [{"site": "In1", "mean": 2.77, "tensor": [[3.26, 0.31, 0], [0.23, 2.69, 0], [0, 0, 2.36]]}, {"site": "In2", "mean": 2.31, "tensor": [[2.57, 0, 0], [0, 2.29, 0.21], [0, 0.34, 2.05]]}, {"site": "I1", "mean": -1.32, "tensor": [[-1.81, -0.16, -0.6], [-0.26, -1.34, -0.31], [-0.59, -0.21, -0.8]]}, {"site": "I2", "mean": -1.22, "tensor": [[-1.11, 0.28, -0.46], [0.27, -1.15, -0.38], [-0.36, -0.41, -1.41]]}], "infrared_active_frequencies_cm-1": [24, 28, 31, 32, 33, 37, 39, 40, 43, 44, 47, 48, 49, 56, 57, 60, 66, 68, 70, 137, 169, 174, 176, 190, 192], "permittivity_that_each_adds": [0.73, 0.31, 1.89, 0.15, 0.21, 0.0, 0.04, 0.02, 0.03, 1.69, 2.27, 0.27, 0.05, 0.14, 0.03, 0.23, 0.15, 0.16, 0.2, 0.0, 0.11, 0.21, 0.16, 0.07, 0.05], "other_optical_frequencies_cm-1": [18, 22, 23, 24, 27, 28, 29, 32, 34, 35, 35, 38, 38, 41, 43, 44, 45, 47, 47, 48, 49, 52, 55, 56, 56, 60, 61, 63, 64, 65, 67, 68, 72, 75, 134, 135, 136, 171, 173, 176, 179, 184, 188, 193], "highest_polar_longitudinal_frequency_cm-1": 198}, "ground_state": {"method": "r²SCAN+rVV10", "program": "dft", "energy_above_hull_meV_per_atom": 5, "magnetic_order": "none"}, "notes_on_the_results": {"notes": ["Of the 9.17 that the ions add to the mean permittivity, 2.27 comes from the vibration at 47 cm⁻¹ (kinetic energy 59% In and 41% I), 1.89 from that at 31 cm⁻¹ (83% In and 17% I) and 1.69 from that at 44 cm⁻¹ (71% In and 29% I). The lowest vibration that adds 0.1 or more is at 24 cm⁻¹ (81% I and 19% In), and adds 0.73. The polar vibrations' mean frequency, weighted by what each adds and taken over inverse squares, is 38 cm⁻¹.", "The lowest optical vibration's kinetic energy is 64% I and 36% In, and the highest one's 62% In and 38% I.", "The lowest frequency is too near zero to tell whether the crystal would distort, since for such a vibration a real one under 20 cm⁻¹ can't be told from an imaginary one.", "The structure's symmetry forbids piezoelectricity."]}, "run_times": {"this_property": ["r²SCAN+rVV10 finite-difference Γ-point phonons with their ground state (24 atoms, 16 k-points): 4.7 min on 16 vCPUs (Intel Xeon).", "r²SCAN DFPT permittivity and Born charges with their ground state (24 atoms, 16 k-points, further k-points of its own for the field's response): 2.4 min on 16 vCPUs (Intel Xeon).", "Together these used 1.9 vCPU-hours."]}}